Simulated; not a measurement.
{"formula": "PuTcPH2", "space_group": "Cmcm", "property": "relaxed structure and formation energy", "method": {"name": "r²SCAN", "program": "dft", "known_error": "On compounds of Pa to Cm in our tests, with or without rVV10, it missed over 50 measured formation enthalpies by 0.07 to 0.08 eV per atom and 147 volumes by 2.2% on average."}, "notes": ["A learned potential took the relaxation's first steps, and DFT finished it. No distortion of lower symmetry was looked for, except any that an order of spins or orbitals brings, so the crystal may be unstable against one.", "The values with spin–orbit coupling rest on a further run, with no atom moved and the spins started along c. All the others leave it out. With Pa to Cm we haven't tested the coupling's effect on the formation energy against measurement, and it can differ much between functionals and between programs.", "The hull is built from a list of measured and predicted phases of these elements, in the same method. Most of those were relaxed by a learned potential and then loosely by DFT, which in a few left the potential's cell as it was.", "In our tests the cohesive energies of 22 transition metals missed by 0.4 eV per atom on average, and a compound carries its elements' errors in proportion.", "In our tests the cohesive energies of Th to Cm missed by up to 1 eV per atom.", "The density takes Tc's mass number as 98.", "The density takes Pu's mass number as 244.", "The states at the Fermi level are averaged over about 0.1 eV.", "The formation energy leaves out zero-point energy, which matters with so much hydrogen.", "Our list of phases has no other structure of this formula, so none was compared.", "A partly filled 5f shell has several states in r²SCAN, and a calculation can end in one that is up to 0.1 eV per atom above the lowest, with another gap and another ranking of the magnetic orders. In our tests, r²SCAN's volumes for metals with moments on plutonium ran from 6% too small to 10% too large.", "The moments on plutonium are the spins alone, without the orbital moment, which opposes the spin and is usually as large or larger. The real moments on plutonium, and their order, may be quite different, and in many such metals they vanish. With five 5f electrons plutonium's real moment is about 1 μB at most, and with six it is zero, so a larger spin here doesn't mean a larger real moment.", "DFT can miss strong correlation in the 5f bands of plutonium, so the real states at the Fermi level may be quite different.", "r²SCAN can give a metal moments that are too large, or that the real one lacks, and can choose the wrong order."], "caution": "Some of these results are doubtful; see the notes after them.", "values": {"formation_energy_eV_per_atom": -0.671, "energy_above_hull_meV_per_atom": 30, "cohesive_energy_eV_per_atom": 4.18, "band_gap_eV": 0.0, "states_at_fermi_level_per_eV_per_atom": 0.47, "unenhanced_sommerfeld_coefficient_mJ_per_K2_per_mol_of_atoms": 1.11, "density_g_per_cm3": 10.55, "volume_Å3_per_atom": 11.8, "magnetic_order": "ferromagnetic", "kind_of_order_is_decided_in_this_method": false, "net_moment_μB_per_formula_unit": 4.8, "formation_energy_with_spin_orbit_eV_per_atom": -0.67, "band_gap_with_spin_orbit_eV": 0.0, "states_at_fermi_level_with_spin_orbit_per_eV_per_atom": 0.65, "dimensions_of_bonding": 3, "is_polar": false, "nearest_neighbours_Å": {"Tc–H": 1.76, "Pu–H": 2.25, "Tc–P": 2.54}, "neighbours": {"Pu": "6 H (4 at 2.25 and 2 at 2.28 Å) and 3 P at 2.96 Å [2 more P at 3.27 Å]", "Tc": "2 H at 1.76 Å (180° apart), 4 P at 2.54 Å and 2 Tc at 2.95 Å [TcH₂P₄ octahedron, angles 80 to 100°]", "P": "4 Tc at 2.54 Å and 3 Pu at 2.96 Å", "H": "1 Tc at 1.76 Å and 3 Pu (2 at 2.25 and 1 at 2.28 Å)"}, "shortest_distances_of_other_pairs_Å": {"Pu–Tc": 3.25, "Pu–Pu": 3.63}, "lowest_mixture_of_other_formulas": [{"formula": "PuH3", "space_group": "P6_3/mmc", "share_of_atoms": 0.533, "formation_energy_eV_per_atom": -0.592, "structure_is_from": "the Materials Project"}, {"formula": "Tc3P2", "space_group": "Pnma", "share_of_atoms": 0.333, "formation_energy_eV_per_atom": -0.56, "structure_is_from": "OQMD"}, {"formula": "PuP", "space_group": "Fm-3m", "share_of_atoms": 0.133, "formation_energy_eV_per_atom": -1.485, "structure_is_from": "the Materials Project"}], "energy_above_that_mixture_meV_per_atom": 30}, "structure": {"cell": {"a": 3.821, "b": 10.458, "c": 5.909}, "sites": [["Pu", "4c", 0, 0.2918, 0.25], ["Tc", "4a", 0, 0, 0], ["P", "4c", 0, 0.575, 0.25], ["H", "8f", 0, 0.1644, 0.563]], "relaxed_in": "r²SCAN", "before_relaxation": {"source": "a calculated one from the Alexandria database", "space_group": "Cmcm", "cell": {"a": 3.826, "b": 10.269, "c": 5.883}, "sites": [["Pu", "4c", 0, 0.2928, 0.25], ["Tc", "4a", 0, 0, 0], ["P", "4c", 0, 0.5769, 0.25], ["H", "8f", 0, 0.1694, 0.5646]]}}, "notes_on_the_results": {"notes": ["Through its 3 P and 6 H, Pu shares faces with 2 Pu and 2 Tc, edges with 4 Pu and 4 Tc, and corners with 4 Pu and 4 Tc. Through its 4 P and 2 H, Tc shares faces with 2 Pu, edges with 4 Pu and 4 Tc, and corners with 4 Pu and 4 Tc (Tc–P–Tc 144°).", "The formation energy is relative to distorted δ-Pu (not its usual form, antiferromagnetic in r²SCAN, unlike the real metal), hcp Tc, black P (measured enthalpies usually start from red P or else from white P, which lies higher) and H₂ molecules.", "Technetium and plutonium have no stable isotopes, so this crystal is radioactive.", "The magnetic order is undecided, since the lowest states are too close to rank with confidence.", "Spin–orbit coupling's change in the states at the Fermi level is so large that it may come from a sharp peak in the density of states, and is then unreliable."]}, "run_times": {"relaxation_and_ground_state": ["The learned potential PET-OMat, first guess at the structure, which DFT may not use (10 atoms): 8 s on 4 vCPUs (Intel Xeon).", "r²SCAN single point, 5 runs (10 atoms, spin-polarised): from 31 s (80 k-points) to 84 s (320 k-points, light settings) on 4 vCPUs (Intel Xeon), summing to 4.6 min.", "r²SCAN single point, 14 runs (spin-polarised): from 22 s (20 atoms, 144 k-points, light settings) to 5.2 min (40 atoms, 288 k-points) on 16 vCPUs (Intel Xeon), summing to 16 min.", "r²SCAN relaxation, 6 runs (spin-polarised): from 2.7 min (10 atoms, 384 k-points, 10 steps) to 11 min (20 atoms, 160 k-points, 6 steps) on 16 vCPUs (Intel Xeon), summing to 36 min.", "r²SCAN single point with band energies (10 atoms, 1,152 k-points, bands at 330 k-points, spin-polarised): 1.7 min on 16 vCPUs (Intel Xeon).", "r²SCAN single point with density of states (10 atoms, 162 k-points, 1,296-point k-mesh for the density of states, spin-polarised): 22 s on 16 vCPUs (Intel Xeon).", "r²SCAN+SOC single point with density of states (10 atoms, 162 k-points, 1,296-point k-mesh for the density of states): 2.4 min on 16 vCPUs (Intel Xeon).", "Together these used 15 vCPU-hours."]}}